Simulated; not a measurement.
{"formula": "BaTiCuAs2", "space_group": "I-4m2", "property": "Bader charges", "method": {"name": "r²SCAN, with Bader's analysis of the density", "program": "our DFT code", "known_error": "In our tests on over 100 crystals, our DFT code's and VASP's mean charges of an element differed by 0.01 e in the median, and by about 0.3 e at most, in perchlorates, where our DFT code's match a calculation with all the electrons."}, "notes": ["A Bader charge is not an oxidation state: in a salt it's usually smaller, and in an alloy it also counts how the atoms share the space.", "Our own script averages the atoms' charges, and gives any maximum of the density on a bond between two like atoms of a non-metal or metalloid to those atoms.", "Electrons between the atoms, as in an electride, count as an atom's unless the density has a maximum there.", "The remaining notes are on the crystal's structure and ground state.", "r²SCAN can give a metal moments that are too large, or that the real one lacks, and can choose the wrong order."], "caution": "The crystal's structure or ground state is in some doubt; see the notes after the results.", "values": {"mean_charges_e": {"Ba": 1.34, "Ti": 1.39, "Cu": -0.02, "As": -1.36}, "mean_basin_volumes_Å3": {"Ba": 27.3, "Ti": 11.6, "Cu": 15.5, "As": 29.2}}, "structure": {"cell": {"a": 4.083, "c": 13.544}, "sites": [["Ba", "2a", 0, 0, 0], ["Ti", "2c", 0, 0.5, 0.25], ["Cu", "2d", 0, 0.5, 0.75], ["As", "4e", 0, 0, 0.3575]], "relaxed_in": "r²SCAN", "starting_structure": "a calculated one from the Alexandria database"}, "ground_state": {"method": "r²SCAN", "program": "our DFT code", "energy_above_hull_meV_per_atom": 0, "magnetic_order": "ferromagnetic", "kind_of_order_is_decided_in_this_method": false}, "notes_on_the_results": {"notes": ["The remaining notes are on the crystal's structure and ground state.", "The magnetic order is undecided, since the lowest states are too close to rank with confidence."]}, "run_times": {"this_property": ["Our DFT code, r²SCAN single point with Bader charges (5 atoms, 784 k-points, spin-polarised): 53 s on 4 vCPUs (AMD EPYC)."]}}